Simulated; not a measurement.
{"material": "P6/mmm BaAg₅(11-21) on I4/mcm Ta₅Si₃(101)", "family": "joints between two conductors", "design": {"substrate": "Ta5Si3", "film": "BaAg5", "fit": 1}, "method": "One abrupt interface between two stoichiometric slabs in vacuum, at 0 K, with the film strained to the substrate. Indices are on the axes of each space group's standard setting. Each crystal was relaxed beforehand in r²SCAN+rVV10 in VASP. The learned potential PET-MAD ranked its faces and endings, and with D3 chose the arrangement, and but for magnetic metals and some other magnets set the film's thinning and inner displacements and each slab's far face, which DFT holds as they are. r²SCAN+rVV10 in our DFT code (PAW, 480 eV, dipole correction) relaxed up to 6 Å on each side of the interface, and the same atoms of each slab alone, for up to three pairs of endings. The values are those of the pair with the highest work of separation less the cost of its two cuts, which is the potential's less what the bare slabs gain in DFT.", "check_against_measurements": {"summary": "The works were compared with published values for 30 pairs. The 6 pairs of solid elements, whose values rest on estimated surface energies, were 0.27 J/m² off (root mean square), but the 24 of a metal on a carbide, nitride or boride, mostly measured as liquid drops and then raised by 28% (the median by which the solid metals' calculated surface energies exceed their liquids' measured surface tensions), were 1.3 J/m² too high on average, and their differences hardly beat predicting none (1.15 against 1.26 J/m²). The work functions of 41 faces, nearly all of elements, were 0.31 eV off, and 0.11 eV too low on average. Works between other compounds, and the distance, are unchecked. About a fifth of the library was added after this comparison: most of its magnets, ordered alloys and semimetals, every crystal of over 24 atoms, and those with Pr, Nd or a noble gas.", "properties": {"work of separation": {"bar": "missed, with an error in a change of 1.18 J/m², against a bar of 0.45 and 1.44 for predicting no change", "least_change_taken_as_resolved": "1.45 J/m²"}, "contact potential": {"bar": "missed, with an error in a change of 0.41 eV, against a bar of 0.30 and 0.82 for predicting no change", "least_change_taken_as_resolved": "0.45 eV"}}}, "warnings": ["Nothing tests how far the two crystals would react in time, or whether this interface could be grown. Other faces, endings or oxygen contents can give very different values."], "substrate": {"formula": "Ta5Si3", "space_group": "I4/mcm", "lattice_lengths_A": [9.935, 9.935, 5.081], "face": "(101)", "cells_in_the_ending": 1, "outer_planes_before_relaxing": "Ta, TaSi at 0.5 Å, Ta₂Si at 0.8 Å, Si at 1.2 Å", "on_the_relaxed_bare_face": "each element's outermost atom lies at a depth of 0.0 Å for Ta and 0.3 Å for Si", "bare_work_function_eV": 4.22}, "film": {"formula": "BaAg5", "space_group": "P6/mmm", "lattice_lengths_A": [5.825, 5.825, 4.541], "face": "(11-21)", "cells_in_the_ending": 1, "outer_planes_before_relaxing": "BaAg₄, Ag at 1.2 Å, BaAg₄ at 2.5 Å", "on_the_relaxed_bare_face": "each element's outermost atom lies at a depth of 0.0 Å for Ba and 0.3 Å for Ag", "note": "The lattice lengths are the unstrained crystal's, and the bare levels the strained film's.", "bare_work_function_eV": 3.3}, "fit": "1 cell of BaAg₅(11-21) on 1 of Ta₅Si₃(101), with [1-213] along [1-1-1], in 55.4 Å² and 78 atoms; the film is strained by +3.4% and −1.5% in the plane and −0.8% along its normal", "values": {"work_of_separation_J_per_m2": 2.5, "shortest_distance_across_A": 2.53, "contact_potential_eV": -0.92}, "standard_errors": {"work_of_separation_J_per_m2": 0.09, "contact_potential_eV": 0.15, "shortest_distance_across_A": 0.09}, "definitions": {"work_of_separation_J_per_m2": "The energy to part the interface into two relaxed slabs, with the film still strained.", "shortest_distance_across_A": "The shortest distance between an atom of the substrate and one of the film.", "contact_potential_eV": "The film's work function less the substrate's, on the bare faces that join.", "standard_errors": "Rough allowances for tied endings, a field in a slab, charge in r²SCAN's bands or a semimetal's gap on the k-mesh. They aren't statistical, and leave out the method's own error."}, "search": ["the learned potential PET-MAD, with D3's dispersion, relaxed 96 placings of 6 pairs of endings, and has a work of separation of 2.77 J/m² for this one", "Ta₅Si₃ ends, before relaxing and in one cell of its face, in Ta, TaSi at 0.5 Å, Ta₂Si at 0.8 Å, Si at 1.2 Å", "BaAg₅ ends, before relaxing and in one cell of its face, in BaAg₄, Ag at 1.2 Å, BaAg₄ at 2.5 Å"], "other_endings": ["in the same DFT with Ta₅Si₃ ending in Ta, Ta at 0.7 Å, TaSi at 1.2 Å, Ta₂Si at 1.5 Å, which ranks 0.02 J/m² behind: contact potential −0.61 eV and work of separation 2.68 J/m², with a bare work function of 3.91 eV for Ta₅Si₃ and Ag–Ta nearest across (its joined cell's furthest atom, of Ag, moved 0.37 Å)", "in the same DFT with BaAg₅ ending in Ag, BaAg₄ at 1.2 Å, Ag at 2.5 Å, which ranks 0.15 J/m² behind: contact potential −0.88 eV and work of separation 2.36 J/m², with a bare work function of 3.34 eV for BaAg₅ and Ag–Si nearest across (its joined cell's furthest atom, of Si, moved 0.38 Å)", "another pair of endings ties with the first, in this ranking or in the potential's alone, so its values could have come first"], "bonding": "shortest distance across 2.53 Å (Ag–Si, the film's atom first); contacts within 1.17 times their covalent radii and 0.7 Å of both atoms' shortest: Ag–Si 1.8 per nm² at 2.53 Å, Ag–Ta 19.8 per nm² at 2.75–3.26 Å, Ba–Si 3.6 per nm² at 3.23–3.68 Å, Ba–Ta 1.8 per nm² at 3.64 Å", "structure": {"cell_A": [[7.47, 0.0, 0.0], [0.864, 7.42, 0.0], [0.0, 0.0, 38.4]], "symbols": "Ta Si Ta Ta Si Ta Si Ta Ta Si Ta Ta Si Ta Si Ta Ta Si Ta Ta Si Ta Si Ta Ta Si Ta Ta Si Ta Si Ta Ta Si Ta Ta Si Ta Si Ta Ta Si Ta Ta Si Ta Si Ta Ag Ba Ag Ag Ag Ag Ag Ba Ag Ag Ag Ag Ag Ba Ag Ag Ag Ag Ag Ba Ag Ag Ag Ag Ag Ba Ag Ag Ag Ag", "substrate_atoms": 48, "positions_from_the_learned_potential_A": [[7.06, 3.43, 6.91], [3.11, 0.55, 7.14], [6.12, 6.33, 7.38], [0.52, 0.72, 7.19], [4.63, 4.16, 7.17], [2.28, 3.02, 7.66], [1.12, 5.42, 7.47], [5.23, 1.71, 8.15], [3.38, 5.88, 8.71], [7.6, 2.27, 9.26], [6.25, 4.52, 9.44], [8.07, 7.13, 9.49], [3.9, 3.44, 9.61], [2.5, 1.17, 9.79], [5.44, 7.0, 9.99], [1.51, 4.24, 10.36], [5.41, 1.86, 11.08], [2.33, 6.53, 11.42], [4.41, 4.93, 11.7], [7.19, 6.4, 11.83], [3.02, 2.69, 11.83], [0.64, 1.57, 11.97], [6.76, 3.82, 12.22], [3.55, 0.23, 12.62], [1.63, 4.38, 13.3], [5.89, 0.8, 13.71], [4.54, 3.04, 13.96], [6.32, 5.63, 14.11], [2.15, 1.93, 14.07], [1.64, 7.1, 14.22], [3.71, 5.5, 14.49], [7.24, 2.75, 14.87], [3.67, 0.37, 15.53], [0.6, 5.02, 16.01], [2.68, 3.42, 16.17], [5.45, 4.85, 16.39], [1.28, 1.18, 16.31], [6.39, 0.07, 16.46], [5.02, 2.3, 16.75], [2.69, 6.15, 17.2], [7.4, 2.87, 17.82], [5.05, 6.78, 18.07], [2.83, 1.62, 18.35], [4.56, 4.0, 18.68], [0.5, 0.38, 18.69], [7.28, 5.67, 18.66], [1.99, 4.14, 18.8], [5.57, 1.24, 19.24], [4.86, 7.4, 31.49], [6.58, 2.29, 30.84], [4.34, 4.83, 30.6], [2.24, 7.19, 30.59], [7.03, 6.04, 30.54], [2.9, 2.29, 30.54], [1.77, 4.65, 29.45], [4.49, 7.07, 28.18], [1.34, 2.15, 28.21], [6.71, 4.51, 28.21], [4.05, 3.37, 28.19], [8.23, 7.06, 28.19], [6.27, 2.0, 27.01], [1.5, 4.41, 25.79], [6.76, 6.89, 25.79], [3.71, 1.93, 25.79], [1.07, 0.7, 25.78], [5.23, 4.41, 25.79], [4.2, 6.8, 24.59], [5.97, 1.77, 23.35], [3.78, 4.22, 23.4], [1.58, 6.67, 23.49], [6.41, 5.38, 23.36], [2.19, 1.76, 23.32], [1.28, 4.23, 22.11], [3.8, 6.54, 20.99], [0.82, 1.86, 20.74], [6.33, 3.92, 20.78], [3.57, 2.72, 20.99], [7.53, 6.73, 21.2]], "relaxed_positions_A": [[7.06, 3.43, 6.91], [3.11, 0.55, 7.14], [6.12, 6.33, 7.38], [0.52, 0.72, 7.19], [4.63, 4.16, 7.17], [2.28, 3.02, 7.66], [1.12, 5.42, 7.47], [5.23, 1.71, 8.15], [3.38, 5.88, 8.71], [7.6, 2.27, 9.26], [6.25, 4.52, 9.44], [8.07, 7.13, 9.49], [3.9, 3.44, 9.61], [2.5, 1.17, 9.79], [5.44, 7.0, 9.99], [1.51, 4.24, 10.36], [5.41, 1.86, 11.08], [2.33, 6.53, 11.42], [4.41, 4.93, 11.7], [7.19, 6.4, 11.83], [3.02, 2.69, 11.83], [0.64, 1.57, 11.97], [6.76, 3.82, 12.22], [3.55, 0.23, 12.62], [1.63, 4.38, 13.3], [5.89, 0.8, 13.71], [4.54, 3.04, 13.96], [6.32, 5.63, 14.11], [2.15, 1.92, 14.09], [1.65, 7.1, 14.24], [3.71, 5.5, 14.51], [7.25, 2.74, 14.89], [3.68, 0.37, 15.54], [0.61, 5.03, 15.96], [2.69, 3.42, 16.19], [5.46, 4.85, 16.43], [1.3, 1.17, 16.34], [6.41, 0.07, 16.5], [5.05, 2.3, 16.72], [2.7, 6.15, 17.21], [7.42, 2.87, 17.81], [5.07, 6.78, 18.1], [2.86, 1.61, 18.35], [4.58, 3.91, 18.74], [0.51, 0.39, 18.74], [7.32, 5.66, 18.64], [2.02, 4.12, 18.85], [5.57, 1.26, 19.26], [4.79, 7.38, 31.54], [6.52, 2.27, 30.89], [4.27, 4.81, 30.65], [2.18, 7.17, 30.64], [6.96, 6.02, 30.59], [2.83, 2.27, 30.59], [1.71, 4.63, 29.5], [4.43, 7.05, 28.23], [1.28, 2.13, 28.26], [6.64, 4.49, 28.26], [3.99, 3.35, 28.24], [8.17, 7.05, 28.24], [6.21, 1.98, 27.06], [1.44, 4.39, 25.84], [6.7, 6.87, 25.84], [3.65, 1.91, 25.84], [1.01, 0.68, 25.83], [5.17, 4.39, 25.84], [4.15, 6.79, 24.63], [5.97, 1.78, 23.41], [3.76, 4.23, 23.43], [1.56, 6.66, 23.53], [6.39, 5.42, 23.41], [2.19, 1.74, 23.35], [1.27, 4.22, 22.19], [3.73, 6.55, 21.02], [0.81, 1.9, 20.75], [6.29, 4.0, 20.88], [3.58, 2.71, 21.06], [7.54, 6.73, 21.21]], "largest_force_eV_per_A": 0.027}, "run_times": ["structure search with the learned potential PET-MAD and D3 (78 atoms): 320 s on 16 vCPUs (AMD EPYC).", "r²SCAN+rVV10 relaxation of a slab in our DFT code, 7 runs (30 to 78 atoms): 34 to 141 s each on 16 vCPUs (AMD EPYC, Intel Xeon).", "r²SCAN+rVV10 single point of a slab in our DFT code, 7 runs (30 to 78 atoms): 19 to 98 s each on 16 vCPUs (AMD EPYC)."]}